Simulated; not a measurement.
{"formula": "ZrTi2W", "space_group": "P4/mmm", "property": "electric field gradients and quadrupole couplings", "method": {"name": "r²SCAN", "program": "dft", "known_error": "In our tests on 74 crystals, 83 quadrupole couplings of various elements lay typically 10% from the measured ones, and within 25% four times in five, though small ones can be far off."}, "notes": ["The gradients are for atoms at rest. Vzz is the tensor's principal value of largest size. A coupling is the size of eQVzz/h, for the isotope's tabulated quadrupole moment Q (Stone, IAEA, INDC(NDS)-0833, 2021).", "Spin–orbit coupling is left out, which can move the gradients at and beside W. In our tests it moved some heavy elements' by next to nothing, and Bi's in Bi₂Se₃ by over half.", "We haven't compared a gradient at W with measurement, so the known error doesn't cover it."], "caution": "Some of these results are doubtful; see the notes after them.", "structure": {"cell": {"a": 3.245, "c": 6.876}, "sites": [["Zr", "1a", 0, 0, 0], ["Ti", "2h", 0.5, 0.5, 0.2897], ["W", "1b", 0, 0, 0.5]], "relaxed_in": "r²SCAN", "starting_structure": "a calculated one from the Alexandria database"}, "values": {"sites": {"Zr": {"Vzz_1e21_V_per_m2": -6.16, "asymmetry": 0.0, "isotope": "91Zr", "quadrupole_coupling_size_MHz": 26.2, "highest_NQR_line_MHz": 7.86}, "Ti": {"Vzz_1e21_V_per_m2": 1.72, "asymmetry": 0.0, "Vzz_axis": "along c (towards a neighbouring Ti)", "isotope": "49Ti", "quadrupole_coupling_size_MHz": 10.3, "highest_NQR_line_MHz": 2.2}, "W": {"Vzz_1e21_V_per_m2": 19.7, "asymmetry": 0.0}}}, "ground_state": {"method": "r²SCAN", "program": "dft", "energy_above_hull_meV_per_atom": 128, "magnetic_order": "none"}, "notes_on_the_results": {"notes": ["At Zr and W, a coarser mesh of k-points may change the gradient by up to a quarter, or by 0.04 × 10²¹ V/m² where it is small."]}, "run_times": {"this_property": ["r²SCAN single point with electric field gradients (4 atoms, 13,750 k-points): 13 s on 16 vCPUs (AMD EPYC).", "r²SCAN single point with electric field gradients (4 atoms, 5,184 k-points): 17 s on 4 vCPUs (AMD EPYC).", "Together these used 4.6 vCPU-minutes."]}}